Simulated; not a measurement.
{"formula": "C30H30N2O16Tm2", "space_group": "P-1", "property": "electric field gradients and quadrupole couplings", "method": {"name": "r²SCAN+rVV10", "program": "our DFT code", "known_error": "In our tests on 74 crystals, 83 quadrupole couplings of various elements lay typically 10% from the measured ones, and within 25% four times in five, though small ones can be far off."}, "notes": ["The gradients are for atoms at rest. Vzz is the tensor's principal value of largest size. A coupling is the size of eQVzz/h, for the isotope's tabulated quadrupole moment Q (Stone, IAEA, INDC(NDS)-0833, 2021). A site's number counts its element's sites in the structure's order.", "Our tests had no ²H, and no ¹⁴N in a molecule. Where water or a CH₃, NH₃ or NH₄ group turns, a measured coupling is an average, and can be far smaller.", "Any hyperfine field from the 4f moments of Tm is left out.", "The remaining notes are on the crystal's structure and ground state.", "Tm is calculated as trivalent, with its 4f electrons held in the core, so their moment and levels are left out. Its PAW file is pslibrary's, regenerated with an added f projector that was set by agreement with VASP.", "Tm's empty 4f level may really lie below the conduction band, and narrow the gap.", "The gap in r²SCAN+rVV10 is usually too narrow, unless a real 4f level lies inside it."], "caution": "The crystal's structure or ground state is in some doubt; see the notes after the results.", "structure": {"cell": {"a": 8.422, "b": 10.208, "c": 10.732, "alpha": 61.9, "beta": 70.95, "gamma": 84.23}, "sites": [["N", "2i", 0.117, 0.2242, 0.2917], ["H", "2i", -0.0942, 0.0854, 0.452], ["H", "2i", -0.0453, 0.2328, 0.4827], ["H", "2i", 0.0341, 0.333, 0.8871], ["H", "2i", 0.137, 0.729, 0.6566], ["H", "2i", 0.1437, 0.1713, 0.7339], ["H", "2i", 0.0545, 0.1497, 0.1612], ["H", "2i", 0.0774, 0.4214, 0.609], ["H", "2i", 0.254, 0.6202, 0.9832], ["H", "2i", 0.1592, 0.0208, 0.2849], ["H", "2i", 0.2376, 0.4282, 0.6524], ["H", "2i", 0.3035, 0.9829, 0.8887], ["H", "2i", 0.2734, 0.1788, 0.1215], ["H", "2i", 0.3448, 0.3426, 0.1716], ["H", "2i", 0.4777, 0.7419, 0.7012], ["H", "2i", 0.5221, 0.956, 0.741], ["Tm", "2i", 0.3654, 0.5657, 0.3328], ["C", "2i", -0.0495, 0.2016, 0.3998], ["C", "2i", 0.0169, 0.4066, 0.9362], ["C", "2i", 0.0813, 0.096, 0.8503], ["C", "2i", 0.0898, 0.8937, 0.0855], ["C", "2i", 0.1426, 0.5687, 0.9903], ["C", "2i", 0.1593, 0.4742, 0.9267], ["C", "2i", 0.1705, 0.9908, 0.9358], ["C", "2i", 0.185, 0.7744, 0.1732], ["C", "2i", 0.1531, 0.1385, 0.2104], ["C", "2i", 0.2277, 0.3268, 0.2621], ["C", "2i", 0.3292, 0.4435, 0.8501], ["C", "2i", 0.4569, 0.7523, 0.4527], ["C", "2i", 0.4897, 0.8553, 0.6135], ["C", "2i", 0.479, 0.8806, 0.477], ["C", "2i", 0.5119, 0.9741, 0.6361], ["O", "2i", 0.1121, 0.6872, 0.3106], ["O", "2i", 0.1868, 0.4749, 0.5721], ["O", "2i", 0.203, 0.4022, 0.3296], ["O", "2i", 0.3355, 0.758, 0.1109], ["O", "2i", 0.3435, 0.3662, 0.7826], ["O", "2i", 0.3925, 0.7742, 0.3546], ["O", "2i", 0.4581, 0.496, 0.8504], ["O", "2i", 0.5022, 0.6267, 0.5319]], "relaxed_in": "r²SCAN+rVV10", "starting_structure": "a measured one from the Crystallography Open Database"}, "values": {"sites": {"N": {"Vzz_1e21_V_per_m2": -7.21, "asymmetry": 0.11, "Vzz_axis": "at 88° to its shortest bond (to C)", "isotope": "14N", "quadrupole_coupling_size_MHz": 3.56, "highest_NQR_line_MHz": 2.77}, "H1": {"Vzz_1e21_V_per_m2": 2.77, "asymmetry": 0.07, "isotope": "2H", "quadrupole_coupling_size_MHz": 0.192, "highest_NQR_line_MHz": 0.147}, "H2": {"Vzz_1e21_V_per_m2": 2.68, "asymmetry": 0.06, "isotope": "2H", "quadrupole_coupling_size_MHz": 0.186, "highest_NQR_line_MHz": 0.142}, "H3": {"Vzz_1e21_V_per_m2": 2.91, "asymmetry": 0.05, "isotope": "2H", "quadrupole_coupling_size_MHz": 0.201, "highest_NQR_line_MHz": 0.153}, "H4": {"Vzz_1e21_V_per_m2": 2.74, "asymmetry": 0.08, "isotope": "2H", "quadrupole_coupling_size_MHz": 0.189, "highest_NQR_line_MHz": 0.146}, "H5": {"Vzz_1e21_V_per_m2": 2.85, "asymmetry": 0.04, "isotope": "2H", "quadrupole_coupling_size_MHz": 0.197, "highest_NQR_line_MHz": 0.15}, "H6": {"Vzz_1e21_V_per_m2": 2.73, "asymmetry": 0.07, "isotope": "2H", "quadrupole_coupling_size_MHz": 0.188, "highest_NQR_line_MHz": 0.145}, "H7": {"Vzz_1e21_V_per_m2": 3.37, "asymmetry": 0.15, "isotope": "2H", "quadrupole_coupling_size_MHz": 0.233, "highest_NQR_line_MHz": 0.183}, "H8": {"Vzz_1e21_V_per_m2": 2.78, "asymmetry": 0.04, "isotope": "2H", "quadrupole_coupling_size_MHz": 0.192, "highest_NQR_line_MHz": 0.146}, "H9": {"Vzz_1e21_V_per_m2": 2.69, "asymmetry": 0.08, "isotope": "2H", "quadrupole_coupling_size_MHz": 0.186, "highest_NQR_line_MHz": 0.143}, "H10": {"Vzz_1e21_V_per_m2": 3.3, "asymmetry": 0.13, "isotope": "2H", "quadrupole_coupling_size_MHz": 0.228, "highest_NQR_line_MHz": 0.179}, "H11": {"Vzz_1e21_V_per_m2": 2.92, "asymmetry": 0.04, "isotope": "2H", "quadrupole_coupling_size_MHz": 0.202, "highest_NQR_line_MHz": 0.153}, "H12": {"Vzz_1e21_V_per_m2": 2.73, "asymmetry": 0.07, "isotope": "2H", "quadrupole_coupling_size_MHz": 0.189, "highest_NQR_line_MHz": 0.145}, "H13": {"Vzz_1e21_V_per_m2": 2.53, "asymmetry": 0.06, "isotope": "2H", "quadrupole_coupling_size_MHz": 0.175, "highest_NQR_line_MHz": 0.133}, "H14": {"Vzz_1e21_V_per_m2": 2.76, "asymmetry": 0.05, "isotope": "2H", "quadrupole_coupling_size_MHz": 0.191, "highest_NQR_line_MHz": 0.146}, "H15": {"Vzz_1e21_V_per_m2": 2.87, "asymmetry": 0.04, "isotope": "2H", "quadrupole_coupling_size_MHz": 0.198, "highest_NQR_line_MHz": 0.151}, "Tm": {"Vzz_1e21_V_per_m2": null}, "C1": {"Vzz_1e21_V_per_m2": 3.4, "asymmetry": 0.26}, "C2": {"Vzz_1e21_V_per_m2": 3.4, "asymmetry": 0.08}, "C3": {"Vzz_1e21_V_per_m2": 3.26, "asymmetry": 0.09}, "C4": {"Vzz_1e21_V_per_m2": 2.64, "asymmetry": 0.45}, "C5": {"Vzz_1e21_V_per_m2": 3.42, "asymmetry": 0.09}, "C6": {"Vzz_1e21_V_per_m2": 2.68, "asymmetry": 0.42}, "C7": {"Vzz_1e21_V_per_m2": 3.45, "asymmetry": 0.09}, "C8": {"Vzz_1e21_V_per_m2": 3.73, "asymmetry": 0.33}, "C9": {"Vzz_1e21_V_per_m2": 3.33, "asymmetry": 0.02}, "C10": {"Vzz_1e21_V_per_m2": 3.58, "asymmetry": 0.61}, "C11": {"Vzz_1e21_V_per_m2": 3.77, "asymmetry": 0.35}, "C12": {"Vzz_1e21_V_per_m2": 3.66, "asymmetry": 0.43}, "C13": {"Vzz_1e21_V_per_m2": 3.38, "asymmetry": 0.1}, "C14": {"Vzz_1e21_V_per_m2": 2.71, "asymmetry": 0.4}, "C15": {"Vzz_1e21_V_per_m2": 3.23, "asymmetry": 0.1}, "O1": {"Vzz_1e21_V_per_m2": -11.0, "asymmetry": 0.8, "isotope": "17O", "quadrupole_coupling_size_MHz": 6.79, "highest_NQR_line_MHz": 1.86}, "O2": {"Vzz_1e21_V_per_m2": -13.6, "asymmetry": 0.73, "isotope": "17O", "quadrupole_coupling_size_MHz": 8.43, "highest_NQR_line_MHz": 2.33}, "O3": {"Vzz_1e21_V_per_m2": -13.0, "asymmetry": 0.65, "isotope": "17O", "quadrupole_coupling_size_MHz": 8.06, "highest_NQR_line_MHz": 2.26}, "O4": {"Vzz_1e21_V_per_m2": -11.6, "asymmetry": 0.56, "isotope": "17O", "quadrupole_coupling_size_MHz": 7.16, "highest_NQR_line_MHz": 2.04}, "O5": {"Vzz_1e21_V_per_m2": -10.8, "asymmetry": 0.79, "isotope": "17O", "quadrupole_coupling_size_MHz": 6.7, "highest_NQR_line_MHz": 1.83}, "O6": {"Vzz_1e21_V_per_m2": -11.9, "asymmetry": 0.59, "isotope": "17O", "quadrupole_coupling_size_MHz": 7.37, "highest_NQR_line_MHz": 2.09}, "O7": {"Vzz_1e21_V_per_m2": -11.8, "asymmetry": 0.53, "isotope": "17O", "quadrupole_coupling_size_MHz": 7.29, "highest_NQR_line_MHz": 2.08}, "O8": {"Vzz_1e21_V_per_m2": -12.2, "asymmetry": 0.79, "isotope": "17O", "quadrupole_coupling_size_MHz": 7.57, "highest_NQR_line_MHz": 2.07}}}, "ground_state": {"method": "r²SCAN+rVV10", "program": "our DFT code", "energy_above_hull_meV_per_atom": 147, "magnetic_order_without_4f_moments": "none"}, "notes_on_the_results": {"notes": ["In 10²¹ V/m², Vzz comes out as +9.35 (asymmetry 0.16) at Tm. That isn't given as a value, since the 4f electrons are frozen as a round shell, which leaves out their own gradient.", "By Löwdin's projections, N's p orbital along the axis of Vzz holds 1.52 electrons, and the two across it 1.18 each on average. These counts move charge from anions to cations, so they compare only between sites with like neighbours, and to about 0.03 electron. In our tests such counts followed large changes of a gradient, but not always those of about 10%.", "The remaining notes are on the crystal's structure and ground state.", "The crystal's relaxation moved far from the starting structure.", "Its volume ends 9% smaller than in the measured structure from which it began."]}, "run_times": {"this_property": ["Our DFT code, r²SCAN+rVV10 single point with electric field gradients (80 atoms, 60 k-points): 50 s on 16 vCPUs (AMD EPYC).", "Our DFT code, r²SCAN+rVV10 single point (80 atoms, 60 k-points): 92 s on 16 vCPUs (AMD EPYC).", "Together these used 38 vCPU-minutes."]}}